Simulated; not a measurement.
{"formula": "Na2EuIO6", "space_group": "P2_1/c", "property": "Bader charges", "method": {"name": "r²SCAN, with Bader's analysis of the density", "program": "our DFT code", "known_error": "In our tests on over 100 crystals, our DFT code's and VASP's mean charges of an element differed by 0.01 e in the median, and by about 0.3 e at most, in perchlorates, where our DFT code's match a calculation with all the electrons."}, "notes": ["A Bader charge is not an oxidation state: in a salt it's usually smaller, and in an alloy it also counts how the atoms share the space.", "Our own script averages the atoms' charges, and gives any maximum of the density on a bond between two like atoms of a non-metal or metalloid to those atoms.", "The values leave out spin–orbit coupling.", "The remaining notes are on the crystal's structure and ground state.", "r²SCAN puts Eu's filled 4f levels too high, which narrows the gap of a compound of divalent Eu or closes it, and its volume can be 5% too small. It also binds trivalent Eu too weakly, by about 0.6 eV for each Eu atom beyond its usual error, in our test against measurement.", "Beside the open 4f shell of trivalent Ce, Eu or Yb, the gap in r²SCAN usually opens at the 4f levels, and was 4 to 8 times too narrow in our tests on five oxides.", "r²SCAN can choose the wrong magnetic order, or give one to a crystal that really has none."], "caution": "The crystal's structure or ground state is in some doubt; see the notes after the results.", "structure": {"cell": {"a": 5.62, "b": 5.733, "c": 9.795, "beta": 124.88}, "sites": [["Na", "4e", 0.2572, 0.0402, 0.7471], ["Eu", "2a", 0, 0, 0], ["I", "2d", 0.5, 0, 0.5], ["O", "4e", 0.181, 0.0395, 0.278], ["O", "4e", 0.273, 0.6822, 0.0438], ["O", "4e", 0.3865, 0.2312, 0.0592]], "relaxed_in": "r²SCAN", "starting_structure": "a guess, made by putting other elements into another crystal's structure, and relaxing or resizing it with learned potentials"}, "values": {"mean_charges_e": {"Na": 0.89, "Eu": 2.14, "I": 3.7, "O": -1.27}, "mean_basin_volumes_Å3": {"Na": 8.4, "Eu": 15.2, "I": 8.3, "O": 14.9}}, "ground_state": {"method": "r²SCAN", "program": "our DFT code", "energy_above_hull_meV_per_atom": 0, "magnetic_order": "ferromagnetic"}, "notes_on_the_results": {"notes": ["The remaining notes are on the crystal's structure and ground state.", "Its Eu has a moment of about 6 μB, which marks it as trivalent, or nearly so. The real trivalent ion has no moment in its ground state, since its orbital moment, which is left out here, cancels its spin. r²SCAN also puts its one empty majority-spin 4f level at or just above the Fermi level, which closes any real gap or makes it far too narrow."]}, "run_times": {"this_property": ["Our DFT code, r²SCAN single point with Bader charges (20 atoms, 160 k-points, spin-polarised): 57 s on 16 vCPUs (AMD EPYC)."]}}